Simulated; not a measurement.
{"formula": "NH4BeF3", "space_group": "P2_1/c", "property": "large polarons", "method": {"name": "r²SCAN+rVV10, by Fröhlich's model and Feynman's solution of it, from the band masses, the Born charges and the vibrations at Γ, with the response to a field in r²SCAN", "program": "dft", "known_error": "In our tests on six simple semiconductors and halides, the electrons' coupling lay within 20% of the value that follows from measurements in five (listed by Devreese, arXiv:cond-mat/0004497) and was half of it in CuCl (whose measured phonon we took from memory), and holes, edges of d or f bands and compounds of Pb, Bi or Po weren't tested."}, "notes": ["Masses are in electron masses, at the polar phonons' energy from each band edge, and α is the Fröhlich coupling. The model leaves out short-range forces, which can trap a carrier whatever its α.", "Here k is in the reciprocal vectors of the cell that is given.", "The remaining notes are on the crystal's structure and ground state.", "The gap in r²SCAN+rVV10 is typically 20 to 30% too narrow, by our tests."], "caution": "Some of these results are doubtful; see the notes after them.", "structure": {"cell": {"a": 5.699, "b": 4.561, "c": 13.392, "beta": 114.58}, "sites": [["N", "4e", 0.1692, 0.2243, 0.3993], ["H", "4e", 0.0571, 0.0397, 0.3885], ["H", "4e", 0.0606, 0.0874, 0.8867], ["H", "4e", 0.2574, 0.2183, 0.347], ["H", "4e", 0.3141, 0.2279, 0.4782], ["Be", "4e", 0.4162, 0.1569, 0.1787], ["F", "4e", 0.1277, 0.2213, 0.1298], ["F", "4e", 0.4507, 0.738, 0.3934], ["F", "4e", 0.4539, 0.6848, 0.7056]], "relaxed_in": "r²SCAN+rVV10", "starting_structure": "a measured one from the Crystallography Open Database"}, "values": {"electron_frohlich_coupling": 4.76, "electron_polaron_binding_meV": 267, "electron_polaron_mass_m_e": 2.1, "hole_frohlich_coupling": null, "hole_polaron_binding_meV": null, "hole_polaron_mass_m_e": null, "mean_longitudinal_polar_phonon_meV": 52}, "ground_state": {"method": "r²SCAN+rVV10", "program": "dft", "energy_above_hull_meV_per_atom": 0, "magnetic_order": "none"}, "notes_on_the_results": {"notes": ["ε∞ is 1.88 and ε₀ is 5.15, and 1/ε∞ − 1/ε₀, as a mean over directions, is 0.335. The longitudinal polar modes that screen most lie between 22 and 125 meV. One mean stands for them only roughly.", "Electrons, at Γ: the conductivity mass is 0.61, and α uses ⟨√m⟩² = 0.61. Summed over the polar modes, α is 4.76, and with a mean phonon of 52 meV the length √(ħ/2mω) is 10.9 Å. The polaron is bound by 267 meV, and its mass is 2.1.", "Holes, at a point near k = (0, 0.43, 0): their bands are flat in some direction, so they have no mass, and the model doesn't apply.", "The lowest vibration at Γ, at 10i cm⁻¹, is too near zero to tell whether the crystal would distort.", "The remaining notes are on the crystal's structure and ground state.", "Its volume ends 7% smaller than in the measured structure from which it began. The calculation leaves out thermal and zero-point expansion.", "The crystal's relaxation began in space group Pc with 36 atoms in the primitive cell, and ended within 0.03 Å of the higher symmetry of space group P2_1/c."]}, "run_times": {"this_property": ["r²SCAN+rVV10 finite-difference Γ-point phonons with their ground state (36 atoms, 32 k-points): 3.8 min on 16 vCPUs (AMD EPYC).", "r²SCAN DFPT permittivity and Born charges with their ground state (36 atoms, 32 k-points, further k-points of its own for the field's response): 16 s on 16 vCPUs (AMD EPYC).", "r²SCAN+rVV10 single point with band energies, 4 runs (36 atoms, 32 k-points): from 7 s (bands at 1 k-point) to 37 s (bands at 105 k-points) on 16 vCPUs (Intel Xeon), summing to 77 s.", "Together these used 86 vCPU-minutes."]}}